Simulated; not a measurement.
{"material": "amorphous Hf₃₁La₂₉Al₂₇Y₁₃ oxide", "family": "amorphous high-κ oxides", "design": {"base": "Hf", "second": "La", "second_percent": 29, "third": "Al", "third_percent": 27, "fourth": "Y", "fourth_percent": 13, "nitrogen": 0}, "nominal_atomic_percent": {"Al": 10.17, "Hf": 11.68, "La": 10.92, "O": 62.34, "Y": 4.9}, "method": "One cell of this glass, which learned potentials quenched from the melt and DFT then relaxed. One cell's values scatter about the glass's. Springs kept the hot anions from pairing. So fast a quench leaves more disorder than a real glass has, and the composition may really crystallise or unmix. VASP then calculated the cells in r²SCAN+rVV10 at one k-point, without spin. A cell counts as relaxed if no force is over 0.15 eV/Å. A learned potential proposes how the ions follow a strain or a field, and directions in which it slides are pinned. That can leave one cell's modulus a fifth too high. The moduli are Voigt's averages, an upper bound. Neighbours are counted within 1.32 times the cation's usual distance to its three nearest anions, and their means are over the cations. The mean bond length averages each kind of bond's median. The formation energy is from the elements' crystals and molecules, whose runs had their own cutoff and k-meshes, with no correction. The electrons' responses are plain r²SCAN's. The spectrum is of independent electrons on a finer mesh, with the empty bands raised by HSE06's shift. Tauc's line is fitted where α is 30,000 to 200,000 per cm, and no gap is given where it ends well below the cells' lowest transitions. The index is at 633 nm, from ε∞ in a finite field, with that spectrum's dispersion.", "check_against_measurements": {"summary": "Against measurements on dense films and bulk glasses of oxides and oxynitrides, this method's mean error, and its root-mean-square error in a change, were: density 1% low and 5% (45 cases); Young's modulus 18% low and 21% (29 cases); index 1% high and 3% (34 cases); dielectric constant κ 3% low and 37% (76 cases); Tauc gap 13% low and 23% (31 cases, and 1 with no value). Over amorphous materials of all sorts, they were 1% high and 2% for 50 bond lengths, and 1% high and 13% for 53 coordination numbers. No formation energy or thermal conductivity was compared.", "properties": {"density": {"bar": "met", "least_change_taken_as_resolved": "12%"}, "Young's modulus": {"bar": "missed, with an error in a change of 21% (23% among films), against a bar of 11% and 64% for predicting no change", "least_change_taken_as_resolved": "26%"}, "refractive index": {"bar": "missed, with an error in a change of 4.1% among films, against a bar of 3.5% and 19% for predicting no change", "least_change_taken_as_resolved": "7%"}, "dielectric constant κ": {"bar": "missed, with an error in a change of 37% (45% among films), against a bar of 15% and 90% for predicting no change", "least_change_taken_as_resolved": "57%"}, "Tauc gap": {"bar": "missed, with an error in a change of 23%, against a bar of 9% and 39% for predicting no change", "least_change_taken_as_resolved": "26%"}, "mean bond length": {"bar": "missed, with an error in a change of 2.7% among films, against a bar of 2% and 22% for predicting no change", "least_change_taken_as_resolved": "4%"}, "mean coordination number": {"bar": "missed, with an error in a change of 13% (15% among films), against a bar of 10% and 69% for predicting no change", "least_change_taken_as_resolved": "17%"}}}, "atoms_in_the_cell": {"Al": 10, "Hf": 11, "La": 11, "O": 61, "Y": 5}, "density_g_per_cm3": 6.227, "youngs_modulus_gpa": 91.911, "mean_coordination": 6.0, "mean_bond_length_angstrom": 2.207, "formation_energy_ev_per_atom": -3.631, "static_dielectric_constant": 18.227, "refractive_index": 1.939, "tauc_gap_ev": 5.652, "bulk_modulus_gpa": 93.47, "shear_modulus_gpa": 34.395, "electronic_dielectric_constant": 3.663, "hse06_gap_between_levels_at_gamma_ev": 5.218, "failures": [], "structure_from_the_learned_potential": {"cubic_cell_side_angstrom": 11.152, "positions_angstrom": {"Al": [[0.856, 8.927, 11.061], [3.661, 2.923, 8.371], [8.283, 9.671, 1.777], [3.727, 5.416, 7.484], [7.603, 4.434, 2.053], [7.434, 2.77, 10.299], [2.168, 3.29, 10.969], [9.332, 6.711, 6.835], [10.579, 10.447, 3.637], [1.953, 8.013, 2.896]], "Hf": [[10.011, 1.177, 6.05], [2.572, 8.048, 8.188], [5.535, 8.517, 9.115], [3.986, 7.532, 4.845], [7.156, 1.818, 4.291], [10.08, 9.576, 7.49], [9.853, 0.371, 10.323], [10.214, 4.004, 0.089], [8.753, 3.998, 7.61], [4.861, 10.863, 3.229], [8.921, 7.844, 10.257]], "La": [[2.682, 6.445, 0.538], [6.553, 0.352, 7.936], [4.266, 3.008, 2.084], [10.008, 6.923, 2.174], [3.575, 2.024, 5.492], [5.959, 7.403, 1.993], [7.476, 9.415, 5.148], [1.404, 5.039, 5.431], [2.102, 0.218, 8.627], [6.567, 5.19, 4.878], [5.756, 5.262, 10.294]], "O": [[3.566, 9.45, 9.154], [2.044, 2.274, 1.245], [9.873, 7.416, 8.379], [10.456, 5.344, 6.785], [7.914, 5.657, 6.739], [5.88, 2.356, 10.95], [7.123, 7.263, 9.539], [7.918, 6.025, 2.802], [7.962, 8.164, 0.91], [6.224, 9.244, 7.391], [4.417, 1.475, 7.809], [2.007, 6.086, 7.64], [5.92, 0.206, 5.016], [2.823, 3.735, 6.975], [9.283, 9.326, 3.16], [1.057, 6.641, 2.187], [1.898, 7.337, 4.668], [8.38, 2.416, 6.471], [0.93, 9.449, 3.347], [6.154, 10.251, 9.899], [10.821, 10.512, 5.442], [7.853, 3.499, 3.494], [6.614, 9.86, 2.481], [9.775, 6.073, 10.847], [2.468, 2.401, 9.522], [7.304, 3.865, 8.933], [3.42, 8.591, 6.451], [5.876, 4.807, 1.773], [1.359, 7.624, 9.915], [4.873, 7.284, 11.097], [4.226, 5.743, 5.793], [10.556, 2.06, 11.091], [10.065, 3.981, 9.07], [3.589, 4.287, 0.234], [5.719, 3.067, 5.073], [0.752, 10.672, 10.688], [6.101, 1.437, 2.625], [2.385, 3.66, 3.861], [10.417, 8.544, 0.457], [5.998, 7.533, 4.46], [9.329, 8.208, 5.997], [4.574, 4.353, 8.621], [10.686, 0.469, 8.061], [9.313, 9.695, 9.371], [8.132, 3.807, 0.442], [0.108, 0.639, 2.726], [8.859, 0.701, 4.368], [3.656, 9.428, 3.926], [8.54, 10.744, 6.813], [8.583, 11.012, 0.72], [1.014, 4.611, 10.727], [0.966, 9.186, 7.527], [4.325, 6.892, 8.438], [4.273, 11.042, 1.282], [8.157, 1.322, 9.652], [3.66, 7.11, 2.764], [2.209, 0.44, 6.403], [3.266, 0.946, 3.437], [11.121, 2.605, 5.231], [10.447, 4.308, 2.033], [2.106, 8.856, 1.161]], "Y": [[1.986, 11.114, 1.671], [6.266, 0.34, 0.476], [0.497, 2.721, 3.017], [0.209, 5.797, 8.931], [1.808, 9.754, 5.41]]}}, "structure_relaxed_by_dft": {"cubic_cell_side_angstrom": 11.138, "positions_angstrom": {"Al": [[0.865, 8.931, 11.04], [3.679, 2.911, 8.4], [8.252, 9.669, 1.773], [3.726, 5.407, 7.49], [7.669, 4.426, 2.051], [7.468, 2.764, 10.237], [2.191, 3.282, 10.994], [9.306, 6.707, 6.829], [10.519, 10.444, 3.646], [1.974, 8.028, 2.899]], "Hf": [[9.975, 1.162, 6.046], [2.58, 8.051, 8.159], [5.539, 8.483, 9.127], [3.975, 7.498, 4.837], [7.147, 1.808, 4.262], [10.069, 9.558, 7.473], [9.842, 0.364, 10.33], [10.214, 4.015, 0.083], [8.763, 3.985, 7.571], [4.838, 10.837, 3.225], [8.917, 7.845, 10.239]], "La": [[2.69, 6.455, 0.538], [6.543, 0.325, 7.936], [4.244, 3.079, 2.216], [10.021, 6.96, 2.173], [3.555, 2.012, 5.515], [5.972, 7.39, 1.991], [7.461, 9.4, 5.136], [1.391, 5.028, 5.438], [2.07, 0.225, 8.613], [6.572, 5.18, 4.847], [5.786, 5.204, 10.319]], "O": [[3.563, 9.448, 9.134], [2.026, 2.285, 1.292], [9.861, 7.419, 8.358], [10.433, 5.34, 6.78], [7.903, 5.64, 6.71], [5.897, 2.366, 10.856], [7.126, 7.228, 9.544], [7.947, 6.023, 2.817], [7.947, 8.169, 0.898], [6.227, 9.201, 7.395], [4.426, 1.472, 7.791], [2.009, 6.084, 7.628], [5.894, 0.21, 5.007], [2.817, 3.724, 7.01], [9.247, 9.302, 3.154], [1.08, 6.633, 2.197], [1.886, 7.324, 4.671], [8.32, 2.402, 6.422], [0.877, 9.417, 3.342], [6.16, 10.22, 9.907], [10.792, 10.492, 5.446], [7.902, 3.463, 3.477], [6.592, 9.833, 2.493], [9.793, 6.083, 10.824], [2.505, 2.369, 9.561], [7.314, 3.874, 8.886], [3.425, 8.604, 6.413], [5.922, 4.8, 1.812], [1.364, 7.63, 9.896], [4.877, 7.257, 11.086], [4.229, 5.723, 5.796], [10.533, 2.064, 11.104], [10.054, 3.968, 9.056], [3.602, 4.282, 0.288], [5.631, 3.083, 4.868], [0.753, 10.672, 10.663], [6.086, 1.418, 2.601], [2.371, 3.646, 3.881], [10.405, 8.567, 0.447], [5.992, 7.525, 4.463], [9.318, 8.196, 5.978], [4.575, 4.354, 8.634], [10.665, 0.471, 8.031], [9.302, 9.691, 9.36], [8.118, 3.833, 0.401], [0.104, 0.637, 2.747], [8.849, 0.653, 4.335], [3.594, 9.376, 3.839], [8.517, 10.731, 6.798], [8.553, 11.02, 0.727], [1.035, 4.599, 10.711], [0.97, 9.183, 7.516], [4.318, 6.891, 8.418], [4.253, 11.021, 1.286], [8.19, 1.321, 9.593], [3.676, 7.056, 2.77], [2.175, 0.437, 6.387], [3.26, 0.935, 3.457], [11.059, 2.631, 5.234], [10.38, 4.322, 2.041], [2.106, 8.857, 1.165]], "Y": [[1.986, 11.116, 1.691], [6.226, 0.372, 0.474], [0.453, 2.722, 3.02], [0.217, 5.795, 8.93], [1.79, 9.735, 5.388]]}}, "run_times": ["melt and quench on the learned potential PET-MAD-S 1.6 (with VASP's single points, to correct its pressure), 6 runs (98 to 101 atoms): 6,539 to 8,819 s each on 4 vCPUs (AMD EPYC).", "r²SCAN+rVV10 relaxation in VASP, 6 runs (98 to 101 atoms): 374 to 2,736 s each on 16 vCPUs (AMD EPYC, Intel Xeon).", "r²SCAN response to a field in VASP, 4 runs (98 to 101 atoms): 1,539 to 4,202 s each on 16 vCPUs (AMD EPYC, Intel Xeon).", "r²SCAN+rVV10 force constants in VASP, 4 runs (98 to 101 atoms): 1,258 to 1,670 s each on 16 vCPUs (AMD EPYC).", "r²SCAN+rVV10 elastic constants in VASP, 6 runs (98 to 101 atoms): 1,131 to 4,990 s each on 16 vCPUs (AMD EPYC, Intel Xeon).", "HSE06 levels in VASP, 4 runs (98 to 101 atoms): 273 to 1,046 s each on 16 vCPUs (AMD EPYC, Intel Xeon).", "r²SCAN optical spectrum in VASP, 4 runs (98 to 101 atoms): 1,067 to 1,429 s each on 16 vCPUs (AMD EPYC, Intel Xeon)."]}